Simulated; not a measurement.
{"formula": "NiAu2ScO6", "space_group": "C2/c", "property": "magnetic ground state among collinear orders", "method": {"name": "r²SCAN+U (U = 2.4 eV on Ni)", "program": "dft", "known_error": "On oxides and halides with a U in our tests, it told rightly whether a magnet has a net moment or is an antiferromagnet in 158 of 184, missed measured ordered moments by 0.3 μB on average, and gave an order to 10 of 11 that really have none. Its competing phases and elements may have used any of our builds. Put on one zero, their energies agreed within 0.13 meV per atom in nine of ten, but about one magnetic run in fifty ended in another state."}, "notes": ["The moments are spins alone, and a site's is that within a sphere whose radius is about 0.4 of its atom's shortest bond.", "A label such as O1 counts that element's sites, in the structure's order.", "The values with spin–orbit coupling rest on a further run, with no atom moved and the spins started along c. All the others leave it out.", "The polarisation is averaged over about 0.1 eV."], "caution": "Some of these results are doubtful; see the notes after them.", "structure": {"cell": {"a": 12.358, "b": 7.378, "c": 5.764, "beta": 108.94}, "sites": [["Ni", "4e", 0, 0.2082, 0.25], ["Au", "8f", 0.2457, 0.1405, 0.7379], ["Sc", "4e", 0, 0.6268, 0.25], ["O", "8f", 0.0807, 0.1924, 0.5984], ["O", "8f", 0.0878, 0.4105, 0.1395], ["O", "8f", 0.1884, 0.111, 0.2136]], "relaxed_in": "r²SCAN+U (U = 2.4 eV on Ni)", "starting_structure": "a calculated one from the Alexandria database"}, "values": {"magnetic_order": "ferromagnetic", "kind_of_order_is_decided_in_this_method": true, "net_moment_μB_per_formula_unit": 1.0, "magnetisation_T": 0.094, "site_moments_μB": {"Ni": 1.55, "Au": -0.08, "O1": -0.05, "O3": -0.2}, "spin_polarisation_at_fermi_level_percent": 100, "whole_band_gap_of_the_insulating_spin_eV": 1.69, "with_spin_orbit": {"sizes_of_spin_moments_μB": {"Ni": 1.55, "O": {"from": 0.03, "to": 0.19}}, "net_spin_moment_μB_per_formula_unit": 1.04}, "without_it_on_the_same_k_points": {"sizes_of_spin_moments_μB": {"Ni": 1.55, "O": {"from": 0.02, "to": 0.2}}, "net_spin_moment_μB_per_formula_unit": 1.0}}, "ground_state": {"method": "r²SCAN+U", "program": "dft", "energy_above_hull_meV_per_atom": 161}, "notes_on_the_results": {"notes": ["By their coarse meshes of k-points, the list's energies can be several meV off.", "This is the lowest state found from 15 collinear starts. The list's distances and energies, per Ni, are from rougher runs with fewer k-points, on the structure relaxed from parallel spins. With the two compared states relaxed and with the full k-points, the best other state lies 7.8 meV per Ni higher. The list leaves out further states, from +10.1 up.", "The electrons with a U may settle in several states, and this is the lowest that a search found in this cell.", "It is a half-metal, with its gap in the minority spin.", "The crystal comes out as a metal with its U, which suits insulators: a U favours moments, and an order of charges or orbitals that would open a gap can be missed."]}}